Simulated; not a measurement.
{"formula": "Nb12InGa3", "space_group": "Pmmm", "property": "electric field gradients and quadrupole couplings", "method": {"name": "r²SCAN", "program": "dft", "known_error": "In our tests on 74 crystals, 83 quadrupole couplings of various elements lay typically 10% from the measured ones, and within 25% four times in five, though small ones can be far off."}, "notes": ["The gradients are for atoms at rest. Vzz is the tensor's principal value of largest size. A coupling is the size of eQVzz/h, for the isotope's tabulated quadrupole moment Q (Stone, IAEA, INDC(NDS)-0833, 2021). A site's number counts its element's sites in the structure's order.", "Spin–orbit coupling is left out, which can move the gradients at and beside In. In our tests it moved some heavy elements' by next to nothing, and Bi's in Bi₂Se₃ by over half."], "caution": "Some of these results are doubtful; see the notes after them.", "structure": {"cell": {"a": 5.19, "b": 5.212, "c": 10.394}, "sites": [["Nb", "2i", 0.239, 0, 0], ["Nb", "2j", 0.2581, 0, 0.5], ["Nb", "2r", 0, 0.5, 0.1312], ["Nb", "2r", 0, 0.5, 0.3766], ["Nb", "4v", 0.5, 0.2477, 0.2578], ["In", "1f", 0.5, 0.5, 0], ["Ga", "1h", 0.5, 0.5, 0.5], ["Ga", "2q", 0, 0, 0.2497]], "relaxed_in": "r²SCAN", "starting_structure": "a calculated one from the Alexandria database"}, "values": {"sites": {"Nb1": {"Vzz_1e21_V_per_m2": 14.4, "asymmetry": 0.04, "isotope": "93Nb", "quadrupole_coupling_size_MHz": 111, "highest_NQR_line_MHz": 18.5}, "Nb2": {"Vzz_1e21_V_per_m2": 10.5, "asymmetry": 0.03, "isotope": "93Nb", "quadrupole_coupling_size_MHz": 81.3, "highest_NQR_line_MHz": 13.5}, "Nb3": {"Vzz_1e21_V_per_m2": 8.69, "asymmetry": 0.03, "isotope": "93Nb", "quadrupole_coupling_size_MHz": 67.2, "highest_NQR_line_MHz": 11.2}, "Nb4": {"Vzz_1e21_V_per_m2": 14.9, "asymmetry": 0.06, "isotope": "93Nb", "quadrupole_coupling_size_MHz": 116, "highest_NQR_line_MHz": 19.3}, "Nb5": {"Vzz_1e21_V_per_m2": 9.98, "asymmetry": 0.03, "isotope": "93Nb", "quadrupole_coupling_size_MHz": 77.2, "highest_NQR_line_MHz": 12.9}, "In": {"Vzz_1e21_V_per_m2": -1.7, "asymmetry": 0.77, "isotope": "115In", "quadrupole_coupling_size_MHz": 31.7, "highest_NQR_line_MHz": 5.02}, "Ga1": {"Vzz_1e21_V_per_m2": -1.26, "asymmetry": 0.45, "Vzz_axis": "along c", "isotope": "69Ga", "quadrupole_coupling_size_MHz": 5.2, "highest_NQR_line_MHz": 2.69}, "Ga2": {"Vzz_1e21_V_per_m2": 0.21, "asymmetry": 0.42, "Vzz_axis": "along c", "isotope": "69Ga", "quadrupole_coupling_size_MHz": 0.851, "highest_NQR_line_MHz": 0.438}}}, "ground_state": {"method": "r²SCAN", "program": "dft", "energy_above_hull_meV_per_atom": 45, "magnetic_order": "none"}, "notes_on_the_results": {"notes": ["At Ga2, a coarser mesh of k-points changes the gradient by 5%.", "By Löwdin's projections, Ga1's p orbital along the axis of Vzz holds 0.85 electrons, and the two across it 0.84 each on average; Ga2's p orbital along the axis of Vzz holds 0.84 electrons, and the two across it 0.84 each on average. These counts move charge from anions to cations, so they compare only between sites with like neighbours, and to about 0.03 electron. In our tests an imbalance of under 0.2 electron followed the gradient poorly.", "At Nb1, Nb2, Nb3, Nb4, Nb5 and In, a coarser mesh of k-points may change the gradient by up to a quarter, or by 0.04 × 10²¹ V/m² where it is small."]}, "run_times": {"this_property": ["r²SCAN single point with electric field gradients, 2 runs (16 atoms): 15 s (320 k-points) and 17 s (648 k-points) on 16 vCPUs (AMD EPYC).", "r²SCAN single point (16 atoms, 320 k-points): 16 s on 16 vCPUs (AMD EPYC).", "Together these used 13 vCPU-minutes."]}}